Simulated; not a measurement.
{"formula": "La2Zn4In3Ga", "space_group": "P-4m2", "property": "plasma frequency and Fermi velocity", "method": {"name": "r²SCAN", "program": "The DFT code and BoltzTraP2 26.3.1", "known_error": "In our tests on 28 metals, its plasma frequencies missed the measured ones by 13% in the median and were mostly too high, most of all in the magnets Fe and FeSn, at 1.7 and 2.6 times the measured."}, "notes": ["BoltzTraP2 interpolated the bands from 1518 irreducible k-points. The sums over the Fermi surface are at 300 K, without spin–orbit coupling. The plasma frequency is Drude's, unscreened. All electrons are taken to have one mean free path λ, which isn't calculated. Correlations that make electrons heavier are left out."], "structure": {"cell": {"a": 4.456, "c": 11.13}, "sites": [["La", "2g", 0, 0.5, 0.2537], ["Zn", "1a", 0, 0, 0], ["Zn", "1b", 0.5, 0.5, 0], ["Zn", "2g", 0, 0.5, 0.6319], ["In", "1c", 0.5, 0.5, 0.5], ["In", "2g", 0, 0.5, 0.8653], ["Ga", "1d", 0, 0, 0.5]], "relaxed_in": "r²SCAN", "starting_structure": "a calculated one from the Alexandria database"}, "values": {"plasma_frequency_eV": 4.67, "rms_fermi_velocity_1e5_m_per_s": 7.83, "resistivity_times_mean_free_path_1e-16_ohm_m2": 18.3, "lowest_plasma_frequency_eV": 4.03, "highest_plasma_frequency_eV": 4.96, "resistivity_times_mean_free_path_along_best_axis_1e-16_ohm_m2": 16.7, "resistivity_times_mean_free_path_along_worst_axis_1e-16_ohm_m2": 22.9}, "ground_state": {"method": "r²SCAN", "program": "dft", "energy_above_hull_meV_per_atom": 54, "magnetic_order": "none"}, "notes_on_the_results": {"notes": ["The plasma frequency is 4.96 eV in the ab plane and 4.03 along c, with a root mean square of 4.67. On their own k-mesh, these sums have 0.30 states per eV and atom at the Fermi level.", "The resistivity times λ is 16.7 × 10⁻¹⁶ Ω m² in the ab plane and 22.9 along c, with a harmonic mean of 18.3."]}, "run_times": {"this_property": ["r²SCAN single point with band energies (10 atoms, 196 k-points, bands at 50 k-points): 16 s on 4 vCPUs (AMD EPYC).", "r²SCAN single point with band energies, 8 runs (10 atoms, 196 k-points): from 12 s (bands at 105 k-points) to 81 s (bands at 1,518 k-points) on 16 vCPUs (AMD EPYC), summing to 4.6 min.", "BoltzTraP2, band interpolation and Boltzmann transport, 5 runs (10 atoms, 4 bands): from 6 s (50 irreducible k-points) to 23 s (1,518 irreducible k-points) on 4 vCPUs, summing to 56 s.", "Together these used 78 vCPU-minutes."]}}